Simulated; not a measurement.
{"formula": "CaGeIrO5", "space_group": "C2/c", "property": "effective masses", "method": {"name": "r²SCAN without spin–orbit coupling or phonons, as the bare bands' conductivity masses, averaged over each edge's carriers at 300 K", "program": "The DFT code and BoltzTraP2 26.3.1", "known_error": "We have no test on magnets, whose masses depend strongly on the functional."}, "notes": ["A carrier's mass is the harmonic mean over directions.", "The distance to the next band is the least at one k-point, among the states within 0.1 eV of the edge.", "The moments are held in their order, which a real crystal may have lost at 300 K. Another order, even of nearly the same energy, can halve or double a heavy mass.", "Coordinates of k are in the reciprocal axes of the conventional cell.", "The remaining notes are on the crystal's structure and ground state.", "The ground state's two gaps alone don't show whether spin–orbit coupling has inverted the bands.", "With spin–orbit coupling a gap in r²SCAN is usually too narrow, unless the bands are inverted, so it needn't be nearer the real one than the gap without.", "r²SCAN can choose the wrong magnetic order, or give one to a crystal that really has none."], "caution": "Some of these results are doubtful; see the notes after them.", "structure": {"cell": {"a": 6.693, "b": 9.03, "c": 7.065, "beta": 114.79}, "sites": [["Ca", "4e", 0, 0.3369, 0.25], ["Ge", "4e", 0, 0.6877, 0.25], ["Ir", "4a", 0, 0, 0], ["O", "4e", 0, 0.0818, 0.25], ["O", "8f", 0.115, 0.2093, 0.6105], ["O", "8f", 0.1845, 0.438, 0.9307]], "relaxed_in": "r²SCAN", "starting_structure": "a calculated one from the Alexandria database"}, "values": {"electron_mass_mₑ": 0.51, "electron_masses_by_direction_mₑ": {"along c": 0.17, "along b": 9.6, "normal to the bc plane": 13}, "electron_density_of_states_mass_mₑ": 4.1, "effective_density_of_conduction_states_at_300_K_per_cm3": 2.1e+20, "conduction_bottom_at": "near k = (0.3, 0.29, −0.5)", "distance_to_the_next_conduction_band_of_its_spin_eV": 1.91, "hole_mass_mₑ": 1.6, "hole_masses_by_direction_mₑ": {"along c": 0.56, "along b": 17, "normal to the bc plane": 27}, "hole_density_of_states_mass_mₑ": 9.5, "effective_density_of_valence_states_at_300_K_per_cm3": 7.4e+20, "valence_top_at": "near k = (0.67, 0.06, −0.64)", "distance_to_the_next_valence_band_of_its_spin_eV": 0.01}, "ground_state": {"method": "r²SCAN", "program": "dft", "energy_above_hull_meV_per_atom": 50, "magnetic_order": "antiferromagnetic"}, "notes_on_the_results": {"notes": ["Spin–orbit coupling, which is left out, takes much of r²SCAN's gap, so the real masses may be far from these, and even several times lighter.", "The conduction band comes within 0.02 eV of its bottom at a point near k = (0.29, 0.21, −0.5) too.", "HSE06 puts the conduction bottom near k = (0.69, 0.15, −0.5), so the electrons' masses may differ from these.", "The gap of these bands, 0.18 eV, is well under HSE06's, 1.52, but HSE06 can overstate the gaps of such compounds, so either may be the nearer.", "The real crystal may be a metal, without these band edges.", "The interpolation failed our checks on a uniform k-mesh of 288 points, so these masses are from one of 768, with any finer points near the band edges.", "The remaining notes are on the crystal's structure and ground state.", "In r²SCAN, a gap as narrow as this crystal's is often half the real one, or less.", "Spin–orbit coupling takes the ground state's largest spin moment from 0.21 to 0.11 μB."]}, "run_times": {"this_property": ["r²SCAN single point with band energies, 14 runs (16 atoms, 504 k-points, spin-polarised): from 43 s (bands at 2 k-points) to 2.2 min (bands at 320 k-points) on 16 vCPUs, summing to 18 min.", "BoltzTraP2, band interpolation and Boltzmann transport (16 atoms, 12 bands, 676 irreducible k-points): 15 s on 4 vCPUs (AMD EPYC).", "BoltzTraP2, band interpolation and Boltzmann transport (16 atoms, 12 bands, 1,906 irreducible k-points): 53 s on 32 vCPUs (Intel Xeon).", "Together these used 5.3 vCPU-hours."]}}